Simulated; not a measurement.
{"formula": "Al2TeS4", "space_group": "I4/m", "property": "elastic stiffness", "method": {"name": "r²SCAN, from the stresses under strains of about 1% with the atoms relaxed, at 0 K", "program": "dft", "known_error": "In our tests of r²SCAN on semiconductors and insulators without moments, the bulk modulus was typically 6% from the measured one (167 crystals), and the shear modulus 4%, mostly too high (57)."}, "notes": ["The constants are the independent ones, in Voigt's notation, with x along a and y in the plane of a and b.", "The first three moduli are a polycrystal's, as Hill's means of Reuss's and Voigt's bounds, and they give the sound speeds and the Debye temperature. The hydrostatic bulk modulus is a single crystal's, in the limit of zero pressure. The minimum conductivity is Cahill's estimate of what vibrations alone would carry in the same solid fully disordered, at high temperature, and isn't the crystal's.", "An elastically stable crystal can still have unstable vibrations.", "The values leave out spin–orbit coupling.", "The remaining notes are on the crystal's structure and ground state.", "The gap in r²SCAN is typically 20 to 30% too narrow, by our tests."], "values": {"bulk_modulus_GPa": 22.7, "shear_modulus_GPa": 23.2, "young_modulus_GPa": 51.9, "poisson_ratio": 0.12, "elastically_stable": true, "elastic_constants_GPa": {"C11": 53.9, "C12": -13.3, "C13": 11.9, "C33": 103, "C44": 20.0, "C66": 16.6, "C16": 1.0}, "density_g_per_cm3": 3.07, "hydrostatic_bulk_modulus_GPa": 19.5, "bulk_modulus_bounds_GPa": [19.5, 25.8], "shear_modulus_bounds_GPa": [21.7, 24.7], "universal_anisotropy_index": 1.0, "bulk_over_shear_modulus": 0.98, "young_moduli_along_x_y_z_GPa": [48.4, 48.4, 96.5], "linear_compressibilities_along_x_y_z_per_TPa": [23.4, 23.4, 4.29], "longitudinal_sound_speed_km_per_s": 4.18, "transverse_sound_speed_km_per_s": 2.75, "mean_sound_speed_km_per_s": 3.01, "debye_temperature_K": 311, "minimum_lattice_thermal_conductivity_W_per_m_K": 0.65}, "structure": {"cell": {"a": 7.426, "c": 6.078}, "sites": [["Al", "4d", 0, 0.5, 0.25], ["Te", "2a", 0, 0, 0], ["S", "8h", 0.152, 0.3308, 0]], "relaxed_in": "r²SCAN", "starting_structure": "a calculated one from the Alexandria database"}, "ground_state": {"method": "r²SCAN", "program": "dft", "energy_above_hull_meV_per_atom": 21, "magnetic_order": "none"}, "run_times": {"this_property": ["r²SCAN relaxation in a fixed cell for the elastic constants, 3 runs (7 atoms, 108 k-points): from 6 s (1 step) to 15 s (4 steps) on 4 vCPUs (AMD EPYC), summing to 36 s.", "r²SCAN relaxation in a fixed cell for the elastic constants, 2 runs (7 atoms, 108 k-points): 9 s (4 steps) and 9 s (5 steps) on 16 vCPUs (AMD EPYC).", "Together these used 7.2 vCPU-minutes."]}}